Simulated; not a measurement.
{"formula": "Ti3NiIr2GaAl2", "space_group": "Amm2", "property": "surface energy and work function", "of": {"face": "(0 1 0)", "terminations": ["half a plane of Al, with Ir at 0.46 Å beneath it as cut", "half a plane of Al, with TiNiGa at 1.61 Å beneath it as cut"]}, "method": {"name": "r²SCAN on a slab", "program": "dft", "known_error": "In our r²SCAN tests, work functions were 0.2 eV too low on average and up to 0.7 (37 faces of 16 crystals), and five elements' mean surface energies within 21% of measurement; compounds' are untested."}, "notes": ["The slab has no spin, so any moment that Ni would take up at the face is left out.", "The surface stress is rough: in our test on one face of a metal, it went from 0.8 to 1.9 N/m with the mesh and the thickness.", "The cut leaves half of one plane on each side, and a face that ends in a whole plane can have very different values.", "The cut breaks 14.0 Ti–Al (2.88 to 2.90 Å), 9.3 Ti–Ga (2.85 Å), 9.3 Ti–Ir (2.67 Å), 4.7 Ir–Al (2.63 Å), 4.7 Ir–Ga (2.66 Å), 4.7 Ni–Al (2.41 Å) and 4.7 Ti–Ni (2.73 Å) bonds per nm², for the two new faces together.", "The slab's two sides differ, so its energy and stress are their means, and any pair of numbers is in the order of the terminations.", "The slab is bare and stoichiometric. A learned potential (PET-OMat) chose its cut and starting positions, from which r²SCAN relaxed it, with its middle held. A reconstruction may have been missed, and no other thickness was tried.", "The values leave out spin–orbit coupling."], "structure": {"cell": {"a": 3.013, "b": 12.26, "c": 7.134}, "sites": [["Ti", "2a", 0, 0, 0], ["Ti", "4d", 0, 0.1929, 0.4121], ["Ni", "2a", 0, 0, 0.6044], ["Ir", "4e", 0.5, 0.1691, 0.1038], ["Ga", "2b", 0.5, 0, 0.3383], ["Al", "4e", 0.5, 0.1313, 0.7408]], "relaxed_in": "r²SCAN", "starting_structure": "a calculated one from the Open Quantum Materials Database", "slab": {"atoms": 54, "thickness_A": 18.4, "surface_cell": {"a": 3.01, "b": 14.27, "gamma": 90.0}}}, "values": {"mean_surface_energy_J_per_m2": 2.38, "work_function_eV": [4.42, 4.33], "mean_tensile_surface_stress_averaged_over_directions_N_per_m": 2.0, "outer_atoms_move_out_from_slab_middle_A": [{"Al": 0.04}, {"Al": -0.38}]}, "ground_state": {"method": "r²SCAN", "program": "dft", "energy_above_hull_meV_per_atom": 12, "magnetic_order": "none"}, "notes_on_the_results": {"notes": ["Another cut of this face gives 2.36 J/m², as the mean of its two sides."]}, "run_times": {"this_property": ["The learned potential PET-OMat, first guess at the structure, which DFT may not use (9 atoms): 8 s on 4 vCPUs (AMD EPYC).", "The learned potential PET-OMat, screening and relaxations of candidate slabs, 3 runs (at most 112 atoms): from 67 s (1 face) to 4.1 min (12 faces) on 16 vCPUs, summing to 6.6 min.", "r²SCAN relaxation in a fixed cell, 5 runs (cell with vacuum): from 41 s (27 atoms, 72 k-points, 5 steps) to 95 s (54 atoms, 36 k-points, 5 steps) on 16 vCPUs, summing to 6.0 min.", "r²SCAN single point, 10 runs: from 17 s (9 atoms, 1,584 k-points) to 2.6 min (54 atoms, 72 k-points, cell with vacuum) on 16 vCPUs, summing to 11 min.", "Together these used 6.4 vCPU-hours.", "These runs were for 5 cuts of its faces together."]}}